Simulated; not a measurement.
{"formula": "KSr3RhO6", "space_group": "R-3c", "property": "relaxed structure and formation energy", "method": {"name": "r²SCAN", "program": "dft", "known_error": "On oxides and halides in our tests, it missed measured formation enthalpies by 0.07 eV per atom and volumes by 1% on average. Its competing phases and elements may have used any of our builds. Put on one zero, their energies agreed within 0.13 meV per atom in nine of ten, but about one magnetic run in fifty ended in another state."}, "notes": ["A learned potential took the relaxation's first steps, and DFT finished it. No distortion of lower symmetry was looked for, except any that an order of spins or orbitals brings, so the crystal may be unstable against one.", "The hull is built from a list of measured and predicted phases of these elements, in the same method. Most of those were relaxed by a learned potential and then loosely by DFT, which in a few left the potential's cell as it was.", "In our tests the cohesive energies of 22 transition metals missed by 0.4 eV per atom on average, and a compound carries its elements' errors in proportion.", "The formation energy is relative to bcc K, fcc Sr (ferromagnetic in r²SCAN, unlike the real metal; the moments lower that metal by about 8 meV per Sr atom), fcc Rh and O₂ molecules.", "Our list of phases has no other structure of this formula, so none was compared.", "Its gap is called direct or indirect in the zone of the magnetic cell, which is twice as large as the crystal's primitive cell and folds its bands.", "The calculation leaves out spin–orbit coupling, which is strong on Rh, and can change or remove the moments, and with them the order and any gap.", "r²SCAN can choose the wrong magnetic order, or give one to a crystal that really has none."], "caution": "Some of these results are doubtful; see the notes after them.", "values": {"formation_energy_eV_per_atom": -2.197, "energy_above_hull_meV_per_atom": 0, "cohesive_energy_eV_per_atom": 4.81, "band_gap_eV": 0.2, "gap_is_direct": false, "least_direct_gap_eV": 0.26, "density_g_per_cm3": 5.12, "volume_Å3_per_atom": 14.76, "magnetic_order": "antiferromagnetic", "kind_of_order_is_decided_in_this_method": true, "net_moment_μB_per_formula_unit": 0.0, "dimensions_of_bonding": 3, "is_polar": false, "nearest_neighbours_Å": {"Rh–O": 2.0, "K–O": 2.56, "Sr–O": 2.56}, "neighbours": {"K": "6 O at 2.56 Å", "Sr": "8 O at 2.56 to 2.72 Å", "Rh": "6 O at 2.00 Å [RhO₆ octahedron]", "O": "1 Rh at 2.00 Å, 4 Sr at 2.56 to 2.72 Å and 1 K at 2.56 Å"}, "shortest_distances_of_other_pairs_Å": {"K–Rh": 3.08, "Sr–Rh": 3.22, "K–Sr": 3.48, "Sr–Sr": 3.67}, "lowest_mixture_of_other_formulas": [{"formula": "Sr4RhO6", "space_group": "R-3c", "share_of_atoms": 0.75, "formation_energy_eV_per_atom": -2.512, "structure_is_from": "the Materials Project"}, {"formula": "K3RhO4", "space_group": "P-1", "share_of_atoms": 0.182, "formation_energy_eV_per_atom": -1.291, "structure_is_by_analogy": true}, {"formula": "KO2", "space_group": "P2_1/c", "share_of_atoms": 0.068, "formation_energy_eV_per_atom": -0.941, "structure_is_from": "the Materials Project"}], "energy_above_that_mixture_meV_per_atom": -14}, "structure": {"cell": {"a": 9.555, "c": 12.321}, "sites": [["K", "6a", 0, 0, 0.25], ["Sr", "18e", 0.3646, 0, 0.25], ["Rh", "6b", 0, 0, 0], ["O", "36f", 0.0264, 0.1846, 0.409]], "relaxed_in": "r²SCAN", "before_relaxation": {"source": "a guess, made by putting other elements into another crystal's structure, and relaxing or resizing it with learned potentials", "space_group": "R-3c", "cell": {"a": 9.528, "c": 12.299}, "sites": [["K", "6a", 0, 0, 0.25], ["Sr", "18e", 0.3635, 0, 0.25], ["Rh", "6b", 0, 0, 0], ["O", "36f", 0.0254, 0.185, 0.4081]]}}, "notes_on_the_results": {"notes": ["Through its 8 O, Sr shares faces with 4 Sr and 2 Rh, edges with 4 Sr, and corners with 4 Sr and 2 Rh. Through its 6 O, Rh shares faces with 6 Sr, and corners with 6 Sr. That count leaves out K.", "The relaxed crystal is itself among the listed phases, one built by analogy with a form of KSr₃IrO₆.", "In its magnetic order, a distortion shifts atoms by up to 0.07 Å, which is averaged out in the structure that is given. Before that averaging, Rh has 6 O (2 at 1.96, 2 at 2.01 and 2 at 2.02 Å).", "Without a U, the gap in r²SCAN of a compound with moments on an open d shell can be several times too narrow."]}, "run_times": {"relaxation_and_ground_state": ["The learned potential PET-MAD, first guess at the structure, which DFT may not use (22 atoms): 18 s on 4 vCPUs (AMD EPYC).", "r²SCAN single point, 5 runs (22 atoms): from 19 s (54 k-points, light settings) to 36 s (80 k-points, spin-polarised, light settings) on 4 vCPUs (Intel Xeon), summing to 2.4 min.", "r²SCAN single point, 16 runs (spin-polarised): from 9 s (22 atoms, 128 k-points, light settings) to 4.7 min (44 atoms, 200 k-points) on 16 vCPUs, summing to 19 min.", "r²SCAN relaxation, 3 runs (spin-polarised): from 24 s (22 atoms, 112 k-points, 5 steps) to 4.0 min (44 atoms, 60 k-points, 11 steps) on 16 vCPUs (Intel Xeon), summing to 6.1 min.", "r²SCAN single point with band energies, 3 runs (44 atoms, 200 k-points, spin-polarised): from 3.1 min (bands at 34 k-points) to 5.2 min (bands at 72 k-points) on 16 vCPUs (Intel Xeon), summing to 13 min.", "Together these used 11 vCPU-hours."]}}